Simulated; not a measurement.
{"reaction": "[TaO(OH)₃(H₂O)₂] + C₅H₉NO₄ ⇌ [Ta(C₅H₈NO₄)(OH)₄(H₂O)] + H₂O", "what": "Exchange of hydroxide, oxide or water for C₅H₉NO₄, to give Ta(V) with 1 × L-glutamate, at a net charge of 0", "ligand": {"name": "L-glutamate", "as_a_neutral_molecule": "C₅H₉NO₄", "SMILES_without_its_movable_protons,_and_with_its_donors_numbered": "[NH2:1][C@@H](CCC([O-:4])=[O:5])C([O-:2])=[O:3]"}, "about": "An equilibrium in water at 25 °C and infinite dilution, of the sort that decides what wet etches, cleans and polishes dissolve and keep in solution. A complex here has one central atom, and is given in its lowest form found, with whatever number of bound waters that has. Ions and ligands are crossed to fill series, so many of these species would really precipitate, polymerise or react further, or form too slowly to be seen, and none of that is considered.", "series": ["Exchange of hydroxide, oxide or water for C₅H₉NO₄, to give M(V) with 1 × L-glutamate, at a net charge of 0", "Exchange of hydroxide, oxide or water for L, with a charge of 0, to give Ta(V) with 1 × L, at a net charge of 0", "Exchange of hydroxide, oxide or water for C₅H₉NO₄, to give Ta(V) with n × L-glutamate, at a net charge of 0", "Exchange of hydroxide, oxide or water for C₅H₉NO₄, to give Ta(V) with 1 × L-glutamate, at a net charge of q"], "method": {"solvent": "There are two models of the water, both inside a continuum. The fuller one gives each solute 12 explicit outer waters, beyond any that are bound to its centre. The other has no outer waters. The continuum has no hydrogen bonds, and hydrates small or highly charged ions too weakly, so without outer waters a reaction that neutralises charge is often too favourable by many powers of ten.", "structures": "The learned potential OrbMol-v2, with a cheap continuum and corrections from DFT, searched the number of bound waters, the donors, the protons' places, the shape and the conformation. The lowest forms were then relaxed in B3LYP-D4 by PySCF, in C-PCM water with SMD's radii, with def2-SVP on H to F, def2-TZVP on heavier atoms (less the main groups' f functions), and diffuse functions on N, chalcogens and halogens. They were ranked by their free energy in ωB97M-V, the main method, less 8 kJ/mol for each bound water, which is our estimate of its gain from outer waters. The lowest was given outer waters, as were any close second and any likely form with one or two more bound waters, which may last only among outer ones. The lowest of those was then taken, by that method and the potential's vibrations, or by DFT's own where those were in doubt. It's used in every method. The model with no outer waters uses the form from which that cluster was begun, which needn't be its own lowest. Except under its clusters, a species is described below as it is with no outer waters.", "outer_waters": "The learned potential searched about 250 arrangements of the outer waters on that form, and B3LYP-D4 relaxed the whole of the likeliest cluster in which the solute keeps its protons and ligands. Its vibrations are from one-sided differences of DFT's forces, less the potential's estimate of their anharmonic error. A solute X has the chemical potential of X(H₂O)₁₂, less that of (H₂O)₁₂ at a twelfth of the liquid's concentration. One minimum so stands for the liquid's many arrangements. Bound waters may come off as it relaxes, which leaves more than 12 outer ones, and those further ones are subtracted at water's own chemical potential. The solute's conformation isn't searched again among the waters, so it may keep an inner hydrogen bond that they would really open. A free ligand, or an ion with only water's ligands, usually has the mean of two or three independent searches. Any CCSD(T) value with outer waters is ωB97M-V's, plus what CCSD(T) changes in the reaction without them, in which each proton is for this counted as H₃O⁺ less H₂O. There is none if a species has another form among the waters.", "free_energies": "All methods share the terms for nuclear motion: a rigid rotor with B3LYP-D4's unscaled harmonic vibrations, from differences of its forces, with Grimme's free-rotor entropy for modes under about 100 cm⁻¹. Small imaginary wavenumbers, which waters' nearly free turns often give, count as real. The terms include the spin's multiplicity and the symmetry number, which for a complex and its clusters is that of its donors on the nearest ideal polyhedron, halved if it's chiral and its ligand isn't. A linear complex has the whole molecule's, if that is larger. Other forms, conformers and orbital degeneracy aren't counted. Solutes are at 1 mol/L, and water is the pure liquid.", "stand_ins": "So it searched again, with a closed-shell element standing in for the centre, for the outer waters of [TaO(OH)₃(H₂O)₂], and for the outer waters of [Ta(C₅H₈NO₄)(OH)₄(H₂O)]. DFT relaxed both results with the real element, and the second was taken if it was clearly lower or a new form.", "open_forms": "Where one of the free ligand's lowest forms was closed by a hydrogen bond from an acidic OH, its open conformers were searched too, and the lowest was also given outer waters, unless it lay far higher.", "energies": "Final energies are single points by PySCF, in the def2-TZVPD basis with density fitting, in SMD's continuum of water at 25 °C, with SMD18's radii for Br and I and at least 2 Å for each metal. Elements past Kr have def2's scalar-relativistic core potentials, and there is no other relativity, no spin–orbit coupling and no counterpoise correction. The second continuum is C-PCM, with 1.2 times the van der Waals radii (1.32 Å for H, and at least 2.4 Å for metals) and no surface tensions. The values in a vacuum are on the same structures. There most ions with two or more negative charges don't bind their last electrons, which only the basis holds in.", "water": "With outer waters, a water molecule's chemical potential is the step from (H₂O)₁₂ to (H₂O)₁₃, by the means of about 16 searches of each. Without them, it's that of one molecule in the continuum, at 55.34 mol/L.", "properties": "Charges, spins and Wiberg's bond orders are of ωB97M-V's orbitals in SMD, in intrinsic atomic orbitals that are built on the free atoms' Hartree–Fock orbitals. The frontier levels are that calculation's too, where the lowest empty one is often a diffuse state, and the dipole is about the centre of mass.", "tests": "Of 464 species that were searched again with twice the starts, 13 came out over 14 kJ/mol lower with outer waters, which is 2.5 powers of ten in a constant, and 13 as much higher. The largest fall was 25 kJ/mol. Of 925 searches of outer waters on ions that had several, 1 ended over 25 kJ/mol above their middle one, or the lower of two. Such a stray is left out, but wouldn't be noticed in a complex with a ligand, which nearly always has only one. In 189 reactions with no outer waters, ωB97M-V/def2-QZVPPD was 2.9 kJ/mol from the main method on average (4.2% of their free energies' mean size). In 189 reactions with no outer waters, ωB97M-V by Psi4 was 0.9 kJ/mol from the main method on average (1.3% of their free energies' mean size).", "runs": "The runs below include those on rival forms, whose warnings needn't apply to the forms that are used."}, "results": [{"model": "with 12 outer waters", "equation": "[TaO(OH)₃(H₂O)₂] + C₅H₉NO₄ ⇌ [Ta(C₅H₈NO₄)(OH)₄(H₂O)] + H₂O", "known_error": "We found too few measured constants of this sort to check it. As a rough guide, this is the check of our binding constants. Against 553 binding constants that were measured, or follow from measured constants, ωB97M-V's values with 12 outer waters were 2.5 powers of ten off on average (50% of their mean size), with a mean error of +1.8.", "scatter": "Independent searches of one solute's outer waters scatter by about 6 kJ/mol, which here is a standard deviation of about 1.4 in the value.", "log₁₀ K of exchange": {"ωB97M-V": 1.4, "PBE0-D3(BJ)": 2.4, "r²SCAN-D4": 1.0}, "agreement": "The 3 methods agree in sign, and span 1.4, or 100% of ωB97M-V's value. They share the structures and the model of the water, whose errors aren't in that spread."}, {"model": "with no outer waters", "equation": "[TaO(OH)₃(H₂O)₂] + C₅H₉NO₄ ⇌ [Ta(C₅H₈NO₄)(OH)₄(H₂O)] + H₂O", "known_error": "We found too few measured constants of this sort to check it. As a rough guide, this is the check of our binding constants. Against 553 binding constants that were measured, or follow from measured constants, ωB97M-V's values with no outer waters were 9.3 powers of ten off on average (185% of their mean size), with a mean error of +9.3.", "log₁₀ K of exchange": {"ωB97M-V": 3.5, "PBE0-D3(BJ)": 3.6, "r²SCAN-D4": 3.8, "LC-ωPBE-D3(BJ)": 4.3}, "agreement": "The 4 methods agree in sign, and span 0.8, or 23% of ωB97M-V's value. They share the structures and the model of the water, whose errors aren't in that spread.", "in_another_continuum": {"ωB97M-V in C-PCM": 6.3}}], "free_energy's_parts_kJ_per_mol": {"ωB97M-V energy in a vacuum": -156.8, "ωB97M-V SMD solvation": 115.1, "B3LYP-D4 nuclear motion, with spin and symmetry": 21.7, "total with no outer waters": -20.0, "ωB97M-V change to the model with outer waters": 12.1, "total with 12 outer waters": -7.9}, "species": [{"species": "[TaO(OH)₃(H₂O)₂]", "spin": "singlet", "coordination_number": 6, "shape": "distorted octahedral", "opposite_each_other": ["H₂O and O", "H₂O and OH", "OH and OH"], "bonds_to_the_centre": [{"donor": "O", "B3LYP-D4_lengths_Å": [1.771], "ωB97M-V_bond_orders": [1.7]}, {"donor": "OH", "B3LYP-D4_lengths_Å": [1.96, 1.98, 1.981], "ωB97M-V_bond_orders": [0.83, 0.78, 0.77]}, {"donor": "H₂O", "B3LYP-D4_lengths_Å": [2.268, 2.445], "ωB97M-V_bond_orders": [0.3, 0.19]}], "ωB97M-V_charges_e": {"Ta": 1.89, "OH, on average": -0.46, "H₂O, on average": 0.16, "O": -0.81}, "most_positive_proton": {"on": "O", "ωB97M-V_charge_e": 0.441, "B3LYP-D4_bond_length_Å": 0.971}, "ωB97M-V_levels_eV": {"highest filled": -10.552, "lowest empty": 0.612}, "ωB97M-V_dipole_D": 18.75, "ωB97M-V_SMD_solvation_energy_kJ_per_mol": -246.6, "B3LYP-D4_zero_point_energy_kJ_per_mol": 237.2, "symmetry_number": 1, "searched": {"relaxations by the learned potential": 264, "constitutions ranked by DFT": 14, "forms that DFT began to relax": 7}, "other_forms": [{"form": "[Ta(OH)₅(H₂O)]", "spin": "singlet", "shape": "octahedral", "donors": {"OH": 5, "H₂O": 1}, "free_energy_above_it_with_no_outer_waters_kJ_per_mol": {"ωB97M-V": -6.3, "PBE0-D3(BJ)": -4.6, "r²SCAN-D4": -7.1, "LC-ωPBE-D3(BJ)": -8.1}}, {"form": "[Ta(OH)₅]", "spin": "singlet", "shape": "trigonal bipyramidal", "donors": {"OH": 5}, "free_energy_above_it_with_no_outer_waters_kJ_per_mol": {"ωB97M-V": 4.1, "PBE0-D3(BJ)": -0.4, "r²SCAN-D4": 3.8, "LC-ωPBE-D3(BJ)": -0.5}}], "forms_compared_with_outer_waters": {"about": "Each is from its own search, and as DFT left it. Their free energies are by ωB97M-V and the learned potential's vibrations, and are unsure by about 10 kJ/mol. ", "forms": [{"form": "[TaO(OH)₃(H₂O)₂]", "spin": "singlet", "shape": "octahedral", "donors": {"OH": 3, "H₂O": 2, "O": 1}, "free_energy_kJ_per_mol": 0}, {"form": "[Ta(OH)₅(H₂O)]", "spin": "singlet", "shape": "octahedral", "donors": {"OH": 5, "H₂O": 1}, "free_energy_kJ_per_mol": 1}]}, "its_clusters_with_outer_waters": [{"hydrogen_bonds_given_to_the_outer_waters": 6, "hydrogen_bonds_taken_from_them": 4, "ωB97M-V_charge_on_them_e": 0.1, "B3LYP-D4_bonds_to_the_centre_Å": {"O": [1.796], "OH": [1.96, 1.962, 2.007], "H₂O": [2.196, 2.381]}, "ωB97M-V_chemical_potential_less_that_with_no_outer_waters_kJ_per_mol": -24.8}, {"hydrogen_bonds_given_to_the_outer_waters": 7, "hydrogen_bonds_taken_from_them": 6, "ωB97M-V_charge_on_them_e": 0.1, "B3LYP-D4_bonds_to_the_centre_Å": {"O": [1.787], "OH": [1.928, 1.988, 2.009], "H₂O": [2.242, 2.423]}, "ωB97M-V_chemical_potential_less_that_with_no_outer_waters_kJ_per_mol": -14.5}]}, {"species": "C₅H₉NO₄", "spin": "singlet", "the_ligands'_movable_protons_are_on": {"amine N": 1, "carboxyl O (like atom 4)": 1}, "most_positive_proton": {"on": "O", "ωB97M-V_charge_e": 0.432, "B3LYP-D4_bond_length_Å": 0.977}, "ωB97M-V_most_negative_donor's_charge_e": -0.75, "ωB97M-V_levels_eV": {"highest filled": -9.943, "lowest empty": 0.902}, "ωB97M-V_dipole_D": 13.66, "ωB97M-V_SMD_solvation_energy_kJ_per_mol": -165.8, "B3LYP-D4_zero_point_energy_kJ_per_mol": 400.9, "symmetry_number": 1, "searched": {"relaxations by the learned potential": 660, "constitutions ranked by DFT": 9, "forms that DFT began to relax": 22}, "other_forms": [{"form": "C₅H₉NO₄", "spin": "singlet", "the_ligands'_movable_protons_are_on": {"amine N": 1, "carboxyl O (like atom 4)": 1}, "conformation": "closed by a hydrogen bond from an acidic OH to another of its oxygens", "free_energy_above_it_with_no_outer_waters_kJ_per_mol": {"ωB97M-V": -6.1, "PBE0-D3(BJ)": -8.2, "r²SCAN-D4": -10.0, "LC-ωPBE-D3(BJ)": -8.2}}], "forms_compared_with_outer_waters": {"about": "Each is from its own search, and as DFT left it. Their free energies are by ωB97M-V and the learned potential's vibrations, and are unsure by about 10 kJ/mol. ", "forms": [{"form": "C₅H₉NO₄", "spin": "singlet", "the_ligands'_movable_protons_are_on": {"amine N": 1, "carboxyl O (like atom 4)": 1}, "free_energy_kJ_per_mol": 0}, {"form": "C₅H₉NO₄", "spin": "singlet", "the_ligands'_movable_protons_are_on": {"amine N": 1, "carboxyl O (like atom 4)": 1}, "conformation": "closed by a hydrogen bond from an acidic OH to another of its oxygens", "free_energy_kJ_per_mol": 15}]}, "its_clusters_with_outer_waters": [{"hydrogen_bonds_given_to_the_outer_waters": 2, "hydrogen_bonds_taken_from_them": 6, "ωB97M-V_charge_on_them_e": -0.13, "ωB97M-V_chemical_potential_less_that_with_no_outer_waters_kJ_per_mol": -8.9}, {"hydrogen_bonds_given_to_the_outer_waters": 3, "hydrogen_bonds_taken_from_them": 5, "ωB97M-V_charge_on_them_e": -0.08, "ωB97M-V_chemical_potential_less_that_with_no_outer_waters_kJ_per_mol": -9.2}, {"hydrogen_bonds_given_to_the_outer_waters": 3, "hydrogen_bonds_taken_from_them": 7, "ωB97M-V_charge_on_them_e": -0.12, "ωB97M-V_chemical_potential_less_that_with_no_outer_waters_kJ_per_mol": -19.9}]}, {"species": "[Ta(C₅H₈NO₄)(OH)₄(H₂O)]", "spin": "singlet", "coordination_number": 6, "shape": "octahedral", "opposite_each_other": ["H₂O and OH", "OH and OH", "OH and carboxyl O (like atom 4) of C₅H₈NO₄"], "bonds_to_the_centre": [{"donor": "carboxyl O (like atom 4) of C₅H₈NO₄", "B3LYP-D4_lengths_Å": [2.025], "ωB97M-V_bond_orders": [0.6]}, {"donor": "OH", "B3LYP-D4_lengths_Å": [1.922, 1.931, 1.951, 1.996], "ωB97M-V_bond_orders": [0.94, 0.93, 0.87, 0.73]}, {"donor": "H₂O", "B3LYP-D4_lengths_Å": [2.238], "ωB97M-V_bond_orders": [0.33]}], "ωB97M-V_charges_e": {"Ta": 2.0, "C₅H₈NO₄": -0.55, "OH, on average": -0.39, "H₂O": 0.11}, "the_ligands'_movable_protons_are_on": {"amine N": 1}, "most_positive_proton": {"on": "O", "ωB97M-V_charge_e": 0.434, "B3LYP-D4_bond_length_Å": 0.971}, "ωB97M-V_levels_eV": {"highest filled": -10.091, "lowest empty": 0.669}, "ωB97M-V_dipole_D": 21.63, "ωB97M-V_SMD_solvation_energy_kJ_per_mol": -266.5, "B3LYP-D4_zero_point_energy_kJ_per_mol": 572.9, "symmetry_number": 1, "searched": {"relaxations by the learned potential": 264, "constitutions ranked by DFT": 32, "forms that DFT began to relax": 9}, "other_forms": [{"form": "[Ta(C₅H₇NO₄)(OH)₃]", "spin": "singlet", "shape": "octahedral", "donors": {"amine N of C₅H₇NO₄": 1, "carboxyl O (like atom 4) of C₅H₇NO₄": 1, "carboxyl O (like atom 2) of C₅H₇NO₄": 1, "OH": 3}, "free_energy_above_it_with_no_outer_waters_kJ_per_mol": {"ωB97M-V": -28.9, "PBE0-D3(BJ)": -28.4, "r²SCAN-D4": -17.5, "LC-ωPBE-D3(BJ)": -35.2}}, {"form": "[Ta(C₅H₈NO₄)(OH)₄]", "spin": "singlet", "shape": "octahedral", "donors": {"carboxyl O (like atom 4) of C₅H₈NO₄": 1, "carboxyl O (like atom 2) of C₅H₈NO₄": 1, "OH": 4}, "the_ligands'_movable_protons_are_on": {"amine N": 1}, "free_energy_above_it_with_no_outer_waters_kJ_per_mol": {"ωB97M-V": -19.6, "PBE0-D3(BJ)": -14.9, "r²SCAN-D4": -14.8, "LC-ωPBE-D3(BJ)": -19.5}}], "B3LYP-D4_harmonic_wavenumbers_cm⁻¹": "34 38 58 67 77 88 115 131 146 154 163 171 177 190 216 223 238 266 268 290 294 309 322 328 342 350 353 390 399 480 484 508 516 532 538 578 614 626 636 672 676 741 780 797 824 861 905 907 966 998 1039 1079 1123 1155 1207 1233 1303 1331 1365 1378 1382 1419 1434 1453 1516 1596 1599 1625 1632 1669 2902 2974 3065 3079 3089 3123 3140 3453 3514 3790 3802 3808 3824 3837", "B3LYP-D4_atoms_Å": "Ta 0.000 0.000 0.000; N 2.439 3.523 -0.632; C 3.722 2.893 -0.203; C 3.796 2.756 1.321; C 2.688 1.942 2.016; C 2.715 0.465 1.676; O 1.878 0.059 0.756; O 3.498 -0.311 2.218; C 3.962 1.601 -1.017; O 3.212 1.416 -2.025; O 4.899 0.866 -0.651; H 2.460 3.729 -1.637; H 2.279 4.409 -0.135; H 4.522 3.585 -0.508; H 4.780 2.330 1.562; H 3.781 3.770 1.748; H 1.696 2.354 1.788; H 2.850 2.028 3.100; O -1.593 0.068 -1.124; O -0.137 -1.926 -0.033; O -0.781 0.173 1.748; O 0.193 1.954 -0.360; O 1.245 -0.270 -1.840; H 1.601 2.897 -0.473; H -1.937 0.859 -1.563; H -0.279 -2.600 -0.712; H -0.720 0.971 2.296; H -0.429 2.444 -0.916; H 2.018 0.369 -1.950; H 0.756 -0.275 -2.679", "forms_compared_with_outer_waters": {"about": "Each is from its own search, and as DFT left it. Their free energies are by ωB97M-V and the learned potential's vibrations, and are unsure by about 10 kJ/mol. ", "forms": [{"form": "[Ta(C₅H₈NO₄)(OH)₄(H₂O)]", "spin": "singlet", "shape": "octahedral", "donors": {"carboxyl O (like atom 4) of C₅H₈NO₄": 1, "OH": 4, "H₂O": 1}, "the_ligands'_movable_protons_are_on": {"amine N": 1}, "free_energy_kJ_per_mol": 0}, {"form": "[Ta(C₅H₈NO₄)(OH)₄]", "spin": "singlet", "shape": "octahedral", "donors": {"carboxyl O (like atom 4) of C₅H₈NO₄": 1, "carboxyl O (like atom 2) of C₅H₈NO₄": 1, "OH": 4}, "the_ligands'_movable_protons_are_on": {"amine N": 1}, "free_energy_kJ_per_mol": 10}, {"form": "[Ta(C₅H₇NO₄)(OH)₃]", "spin": "singlet", "shape": "octahedral", "donors": {"amine N of C₅H₇NO₄": 1, "carboxyl O (like atom 4) of C₅H₇NO₄": 1, "carboxyl O (like atom 2) of C₅H₇NO₄": 1, "OH": 3}, "free_energy_kJ_per_mol": 19}]}, "its_clusters_with_outer_waters": [{"hydrogen_bonds_given_to_the_outer_waters": 5, "hydrogen_bonds_taken_from_them": 5, "ωB97M-V_charge_on_them_e": 0.07, "B3LYP-D4_bonds_to_the_centre_Å": {"carboxyl O (like atom 4) of C₅H₈NO₄": [2.052], "OH": [1.884, 1.917, 1.993, 2.011], "H₂O": [2.208]}, "ωB97M-V_chemical_potential_less_that_with_no_outer_waters_kJ_per_mol": -29.3}], "the_first_cluster's_B3LYP-D4_atoms_Å": "Ta 0.000 0.000 0.000; N 0.782 4.196 0.144; C 2.263 4.091 0.260; C 2.679 3.722 1.688; C 2.062 2.446 2.293; C 2.507 1.179 1.596; O 1.801 0.800 0.572; O 3.515 0.562 1.956; C 2.823 3.194 -0.862; O 2.089 3.001 -1.877; O 3.980 2.740 -0.719; H 0.514 4.693 -0.711; H 0.364 4.720 0.955; H 2.664 5.097 0.054; H 3.776 3.657 1.708; H 2.403 4.563 2.341; H 0.965 2.500 2.272; H 2.380 2.386 3.343; O -1.681 -0.576 -0.902; O 0.725 -1.701 -0.505; O -0.417 -0.394 1.794; O -0.801 1.845 -0.031; O 0.845 0.658 -1.931; H 0.308 3.263 0.108; H -2.406 0.065 -0.949; H 0.948 -2.054 -1.410; H -0.591 0.116 2.640; H -1.263 2.172 -0.839; H 1.327 1.526 -1.931; H 0.246 0.669 -2.736; O -0.559 5.316 2.322; H -1.152 4.530 2.347; H -1.123 6.068 2.033; O 2.839 -0.613 -4.133; H 2.266 0.084 -4.486; H 3.377 -0.166 -3.437; O -1.514 -1.794 -3.311; H -2.280 -2.347 -3.525; H -1.660 -1.454 -2.389; O 4.419 -1.278 0.007; H 4.447 -0.701 -0.787; H 4.080 -0.685 0.712; O -0.788 0.770 -4.009; H -1.194 -0.122 -3.934; H -1.411 1.388 -3.567; O -0.916 1.090 3.919; H -1.601 0.722 4.498; H -1.364 1.805 3.400; O -1.938 2.915 2.175; H -1.577 2.506 1.341; H -2.901 2.914 2.075; O 0.127 4.246 -3.292; H 0.875 3.868 -2.769; H 0.147 5.199 -3.117; O 4.474 0.506 -2.191; H 4.297 1.365 -1.723; H 5.372 0.589 -2.545; O -1.931 2.737 -2.389; H -1.258 3.393 -2.710; H -2.782 3.199 -2.400; O 1.168 -2.548 -3.016; H 1.735 -1.855 -3.430; H 0.247 -2.338 -3.284; O -2.041 7.520 1.470; H -2.635 7.884 2.145; H -2.619 7.335 0.713"}], "run_times": ["a search by a learned potential (OrbMol-v2, with a cheap continuum), with single points by B3LYP-D4 in C-PCM water in PySCF, 2 runs (3 to 14 atoms): 18 to 81 s each on 8 vCPUs (AMD EPYC, Intel Xeon).", "relaxation of the likeliest forms by B3LYP-D4 in C-PCM water, in PySCF, 4 runs (14 to 19 atoms): 387 to 462 s each on 8 vCPUs (AMD EPYC, Intel Xeon).", "a search by a learned potential (OrbMol-v2, with a cheap continuum), with single points and forces by B3LYP-D4 in C-PCM water in PySCF (20 atoms): 181 s on 8 vCPUs (AMD EPYC).", "relaxation of the likeliest forms by B3LYP-D4 in C-PCM water, in PySCF, 2 runs (3 to 11 atoms): 17 to 43 s each on 4 vCPUs (AMD EPYC, Intel Xeon).", "vibrations by B3LYP-D4 in C-PCM water, in PySCF, 2 runs (3 to 11 atoms): 5 to 230 s each on 4 vCPUs (AMD EPYC, Intel Xeon).", "def2-TZVPD single points in PySCF, in four functionals in SMD water, and in ωB97M-V also in C-PCM and a vacuum, 9 runs (3 to 19 atoms): 11 to 468 s each on 4 vCPUs (AMD EPYC, Intel Xeon).", "vibrations by B3LYP-D4 in C-PCM water, in PySCF, 7 runs (14 to 30 atoms): 143 to 1,851 s each on 16 vCPUs (AMD EPYC, Intel Xeon).", "a search for forms with more bound waters by a learned potential (OrbMol-v2, with a cheap continuum), with single points by B3LYP-D4 in C-PCM water in PySCF, 2 runs (17 to 30 atoms): 41 to 96 s each on 8 vCPUs (AMD EPYC).", "a search of outer waters by a learned potential (OrbMol-v2, with a cheap continuum), 13 runs (50 to 66 atoms): 566 to 1,478 s each on 32 vCPUs (AMD EPYC, Intel Xeon).", "relaxation with outer waters by B3LYP-D4 in C-PCM water, in PySCF, 14 runs (50 to 55 atoms): 409 to 1,032 s each on 16 vCPUs (AMD EPYC, Intel Xeon).", "a search of outer waters by a learned potential (OrbMol-v2, with a cheap continuum), with a closed-shell stand-in for the centre, 7 runs (50 to 66 atoms): 758 to 2,026 s each on 32 vCPUs (AMD EPYC, Intel Xeon).", "def2-TZVPD single points in PySCF, in three functionals in SMD water, 10 runs (50 to 55 atoms): 920 to 1,632 s each on 16 vCPUs (AMD EPYC, Intel Xeon).", "vibrations with outer waters by B3LYP-D4 in C-PCM water, in PySCF, 14 runs (50 to 66 atoms): 1,331 to 4,109 s each on 32 vCPUs (AMD EPYC, Intel Xeon).", "a search by a learned potential (OrbMol-v2, with a cheap continuum), with single points by B3LYP-D4 in C-PCM water in PySCF, 2 runs (19 atoms): 212 to 236 s each on 16 vCPUs (AMD EPYC).", "a search by a learned potential (OrbMol-v2, with a cheap continuum), with single points and forces by B3LYP-D4 in C-PCM water in PySCF, 2 runs (19 to 33 atoms): 283 to 1,388 s each on 16 vCPUs (AMD EPYC).", "relaxation of the likeliest forms by B3LYP-D4 in C-PCM water, in PySCF (30 atoms): 854 s on 16 vCPUs (AMD EPYC).", "def2-TZVPD single points in PySCF, in four functionals in SMD water, and in ωB97M-V also in C-PCM and a vacuum, 4 runs (24 to 30 atoms): 646 to 1,122 s each on 8 vCPUs (AMD EPYC).", "relaxation with outer waters by B3LYP-D4 in C-PCM water, in PySCF, 6 runs (60 to 66 atoms): 859 to 1,986 s each on 32 vCPUs (AMD EPYC, Intel Xeon).", "def2-TZVPD single points in PySCF, in three functionals in SMD water, 3 runs (60 to 66 atoms): 1,094 to 1,664 s each on 32 vCPUs (AMD EPYC, Intel Xeon)."]}